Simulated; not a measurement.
{"material": "amorphous SiO₂/largely crystalline HfO₂ with an oxide layer of 50% Ca and 50% Ga", "family": "dipole layers between amorphous silica and largely crystalline hafnia", "design": {"dopant": "Ca", "codopant": "Ga", "share": 50}, "added_cations_1e14_per_cm2": {"Ca": 3.63, "Ga": 3.63}, "method": "Learned potentials made this structure. NEP89 quenched the two films, and PET-MAD relaxed them, and then, with every mass set to 25 u, melted the middle of the stack at 5000 K, held it at 3200 K for 4.5 ps, cooled it to 1400 K in 9 ps and then to 100 K, and relaxed it. r²SCAN at 500 eV (PAW, Γ point, dipole correction) then relaxed it for up to 12 steps, towards 0.12 eV/Å. Atoms tagged 0 stayed where the potentials put them, and those tagged 2 moved as one body. The undoped stacks' and crystalline oxides' values were calculated beforehand in the DFT code, with the same PAW files. A threshold shift is the vacuum step of a blank, which is the same stack with a layer of HfO₂, less this stack's.", "check_against_measurements": "This method missed its check: for six elements, differences between mean shifts were 0.32 V off, where 0.25 was allowed and predicting no change gives 0.44. That supports a large change's direction, and not its size. The other quantities are unchecked. No measured shift was compared for Ca. No measured shift was compared for Ga.", "limits": "There is no silicon channel, gate metal or fixed charge, and the layer was put at the interface by hand. The potentials have no explicit long-range electrostatics. PET-MAD's energies favour large dipoles more than r²SCAN's do, so it probably exaggerates differences between layers. The slab's free faces can set its gap. The melt's height is fixed by an assumed volume for each oxide, which the added thickness mostly repeats.", "note": "This is one small glass. Its step scatters from glass to glass by 0.6 to 1.2 V, depending on the layer, so only the mean of many is a prediction. A state's shares are as the DFT code divides it among the atoms, and another division would give other shares.", "zero_of_the_shifts": "The blank only adds HfO₂ to HfO₂, which should shift nothing, yet its vacuum step lies 0.26 ± 0.05 V from that of the stack with no layer, for an unknown cause. So the zero of these shifts is unsure by about that much, and those from the blank were mostly more negative than the measured ones.", "threshold_shift_of_all_cells_V": {"mean": -0.454, "standard_error": 0.081, "cells": 127, "mean_from_the_stack_with_no_layer": -0.193}, "r2SCAN": {"vacuum_step_hafnia_less_silica_eV": -1.131, "slab_gap_eV": 4.328, "highest_filled_state_shares": {"O": 0.94, "Si": 0.01, "Hf": 0.0, "Ga": 0.01, "Ca": 0.04}, "lowest_empty_state_shares": {"O": 0.59, "Si": 0.18, "Hf": 0.11, "Ga": 0.08, "Ca": 0.04}, "threshold_shift_V": 0.383, "largest_force_left_eV_per_angstrom": 0.771, "dopants": {"Ca": {"effective_coordination_number": 4.89, "oxygen_bond_angstrom": 2.355, "share_of_its_oxygens_on_Si": 0.59, "share_of_its_oxygens_on_Hf": 0.35}, "Ga": {"effective_coordination_number": 4.31, "oxygen_bond_angstrom": 1.884, "share_of_its_oxygens_on_Si": 0.33, "share_of_its_oxygens_on_Hf": 0.6}}, "Si_O_Si_bridges": 45, "oxygens_on_one_Si": 7, "O_O_bonds": 0}, "structure_from_the_learned_potentials": {"cell_angstrom": [10.5, 10.5, 28.0], "elements": "O Si Si O Si Si O O O O O O O O Si Si O Si O O Si O Si O O O O O O O O O Si Si Si Si O Si O O O O O O O O O Si Si Si O O Si O Si Si Si O O Si O Si O O O O O O O O Si O O O O Hf O Hf Hf O O Hf O O Hf O O O O O O O O O Hf O O O O Hf Hf O Hf Hf Hf O O Hf O Hf O O Hf Hf Hf O Hf O Hf Hf O Hf O O O O O O O O O O O O Hf O O Hf O O Hf Hf O O Ga O O O Ca O O Ga O O Ga Ca O O Ga Ca O Ca", "tags": "001111010100100111101010100001111000001110011111100001000101111000001001212112212111211222221112121212211222212222211212111111122121111222211212111111111111111111", "positions_angstrom": [[3.792, 8.636, 7.415], [7.759, 6.128, 5.682], [9.216, 1.182, 9.17], [4.735, 9.175, 12.206], [10.391, 8.783, 8.603], [2.163, 9.218, 10.528], [2.529, 9.743, 5.486], [4.08, 5.061, 9.601], [0.84, 8.974, 7.289], [9.585, 7.4, 8.645], [9.82, 1.981, 7.818], [0.315, 0.647, 5.798], [0.827, 8.561, 9.921], [5.934, 2.507, 5.392], [5.158, 8.145, 8.157], [4.38, 10.294, 13.345], [6.583, 1.899, 12.456], [3.212, 0.948, 8.828], [2.749, 5.191, 11.906], [5.305, 6.587, 7.774], [2.483, 1.35, 11.636], [7.894, 6.068, 7.293], [4.183, 5.18, 11.223], [7.062, 10.428, 5.346], [5.828, 2.79, 9.957], [6.581, 5.103, 5.234], [7.075, 1.338, 7.544], [5.059, 8.904, 5.109], [7.426, 7.683, 5.273], [5.342, 8.403, 9.734], [1.108, 7.854, 12.716], [3.089, 9.823, 14.298], [6.283, 3.134, 11.523], [0.003, 4.905, 5.821], [1.467, 10.311, 6.571], [2.9, 5.617, 5.615], [6.392, 8.9, 7.414], [5.436, 4.038, 5.7], [10.167, 4.156, 11.535], [5.079, 6.523, 11.554], [7.649, 1.204, 9.72], [0.161, 3.307, 5.668], [8.515, 2.015, 5.495], [4.94, 3.962, 12.012], [1.778, 10.366, 11.592], [10.061, 1.727, 10.457], [2.845, 1.882, 10.123], [10.303, 2.545, 11.871], [6.225, 1.65, 8.876], [7.073, 1.446, 5.926], [10.377, 5.223, 7.42], [4.625, 1.343, 8.123], [3.629, 8.592, 5.779], [8.794, 4.993, 9.533], [6.535, 8.962, 5.775], [9.963, 1.967, 6.198], [4.356, 5.309, 8.039], [1.406, 2.367, 12.279], [9.2, 5.596, 5.1], [8.804, 5.028, 11.172], [3.153, 9.971, 9.496], [4.618, 8.002, 11.13], [9.518, 10.102, 8.865], [1.372, 5.433, 5.147], [4.016, 4.548, 5.028], [2.956, 5.472, 7.241], [5.168, 4.098, 7.315], [2.117, 0.875, 7.645], [9.392, 2.172, 13.108], [3.246, 7.139, 5.208], [9.157, 5.873, 8.273], [4.247, 1.552, 15.71], [4.308, 7.448, 22.972], [5.807, 1.556, 17.709], [0.81, 10.262, 22.927], [6.158, 10.434, 18.856], [4.336, 9.562, 19.277], [0.81, 3.643, 21.437], [4.31, 8.894, 21.45], [3.397, 6.916, 14.585], [6.062, 5.058, 20.955], [2.404, 5.335, 18.787], [7.752, 9.092, 19.289], [6.505, 9.623, 17.007], [4.309, 3.642, 21.439], [3.012, 7.867, 10.839], [6.282, 3.979, 17.309], [6.062, 10.308, 20.965], [0.809, 5.008, 22.912], [7.807, 10.262, 22.926], [7.812, 5.009, 22.912], [2.56, 5.056, 20.956], [7.845, 3.883, 19.31], [7.767, 6.444, 19.024], [2.484, 10.427, 18.889], [7.807, 2.204, 22.968], [9.553, 1.406, 17.294], [7.807, 7.449, 22.97], [5.718, 10.4, 14.192], [6.058, 6.304, 22.542], [7.808, 7.897, 17.569], [4.307, 2.202, 22.97], [0.81, 8.896, 21.452], [0.828, 2.56, 17.631], [7.848, 2.603, 17.599], [2.56, 2.528, 21.155], [9.56, 7.781, 21.16], [7.809, 8.895, 21.451], [9.558, 10.308, 20.97], [6.1, 5.271, 18.81], [6.058, 7.781, 21.159], [2.559, 10.309, 20.968], [9.559, 6.303, 22.542], [9.558, 1.061, 22.551], [2.559, 6.304, 22.542], [9.453, 9.273, 17.287], [9.54, 5.291, 18.778], [0.809, 2.204, 22.966], [9.552, 0.054, 18.859], [6.059, 1.057, 22.549], [2.312, 9.596, 17.06], [0.704, 7.945, 17.37], [6.21, 6.841, 16.907], [7.846, 1.172, 19.098], [0.792, 3.91, 19.327], [4.314, 4.655, 15.855], [2.976, 1.618, 18.019], [9.558, 2.529, 21.156], [4.313, 10.26, 22.924], [4.301, 6.202, 18.516], [4.31, 5.008, 22.912], [2.34, 6.74, 17.111], [2.346, 3.975, 17.291], [0.801, 9.101, 19.218], [4.248, 6.528, 16.381], [9.56, 5.056, 20.954], [6.057, 2.529, 21.156], [7.808, 3.643, 21.437], [2.56, 7.782, 21.16], [4.374, 3.802, 19.245], [4.318, 3.05, 17.283], [2.559, 1.059, 22.55], [0.757, 1.148, 19.101], [0.809, 7.448, 22.971], [2.05, 8.127, 14.232], [9.583, 3.86, 17.348], [7.467, 4.24, 11.585], [1.276, 1.577, 15.818], [1.015, 6.35, 11.196], [0.609, 8.465, 15.34], [9.47, 6.752, 17.169], [7.83, 1.246, 13.628], [0.722, 6.445, 18.981], [9.115, 6.482, 11.71], [5.973, 0.624, 15.869], [9.474, 8.266, 13.071], [8.619, 10.116, 13.754], [3.799, 1.146, 12.567], [2.73, 0.484, 15.854], [9.976, 0.151, 15.445], [7.461, 1.703, 15.505], [3.169, 4.49, 13.993]]}, "structure_after_r2SCAN": {"cell_angstrom": [10.5, 10.5, 28.0], "elements": "O Si Si O Si Si O O O O O O O O Si Si O Si O O Si O Si O O O O O O O O O Si Si Si Si O Si O O O O O O O O O Si Si Si O O Si O Si Si Si O O Si O Si O O O O O O O O Si O O O O Hf O Hf Hf O O Hf O O Hf O O O O O O O O O Hf O O O O Hf Hf O Hf Hf Hf O O Hf O Hf O O Hf Hf Hf O Hf O Hf Hf O Hf O O O O O O O O O O O O Hf O O Hf O O Hf Hf O O Ga O O O Ca O O Ga O O Ga Ca O O Ga Ca O Ca", "tags": "001111010100100111101010100001111000001110011111100001000101111000001001212112212111211222221112121212211222212222211212111111122121111222211212111111111111111111", "positions_angstrom": [[3.792, 8.636, 7.415], [7.759, 6.128, 5.682], [9.185, 1.171, 9.151], [4.52, 9.231, 12.083], [10.383, 8.785, 8.592], [2.02, 9.121, 10.762], [2.529, 9.743, 5.486], [4.048, 5.1, 9.607], [0.84, 8.974, 7.289], [9.546, 7.419, 8.573], [9.82, 1.981, 7.818], [0.315, 0.647, 5.798], [0.781, 8.533, 9.889], [5.934, 2.507, 5.392], [5.158, 8.145, 8.157], [4.349, 10.467, 13.136], [6.659, 1.964, 12.242], [3.198, 0.889, 8.842], [2.768, 5.184, 11.967], [5.305, 6.587, 7.774], [2.433, 1.427, 11.434], [7.894, 6.068, 7.293], [4.179, 5.25, 11.238], [7.062, 10.428, 5.346], [5.937, 2.938, 9.822], [6.581, 5.103, 5.234], [7.075, 1.338, 7.544], [5.059, 8.904, 5.109], [7.426, 7.683, 5.273], [5.408, 8.451, 9.711], [1.372, 8.343, 12.307], [3.047, 10.168, 14.124], [6.338, 3.253, 11.399], [0.003, 4.905, 5.821], [1.467, 10.311, 6.571], [2.9, 5.617, 5.615], [6.392, 8.9, 7.414], [5.436, 4.038, 5.7], [10.173, 4.151, 11.568], [5.101, 6.579, 11.54], [7.619, 1.165, 9.714], [0.161, 3.307, 5.668], [8.515, 2.015, 5.495], [4.965, 3.986, 11.929], [1.648, 10.536, 11.529], [10.019, 1.762, 10.434], [2.778, 2.008, 9.963], [10.327, 2.547, 11.841], [6.214, 1.658, 8.86], [7.073, 1.446, 5.926], [10.377, 5.223, 7.42], [4.625, 1.343, 8.123], [3.629, 8.592, 5.779], [8.857, 5.05, 9.581], [6.535, 8.962, 5.775], [9.963, 1.967, 6.198], [4.356, 5.309, 8.039], [1.443, 2.473, 12.187], [9.2, 5.596, 5.1], [8.87, 5.088, 11.215], [3.089, 10.007, 9.662], [4.56, 8.017, 11.026], [9.497, 10.106, 8.828], [1.372, 5.433, 5.147], [4.016, 4.548, 5.028], [2.956, 5.472, 7.241], [5.168, 4.098, 7.315], [2.117, 0.875, 7.645], [9.471, 2.099, 13.088], [3.246, 7.139, 5.208], [9.157, 5.873, 8.273], [4.234, 1.937, 15.23], [4.267, 7.712, 22.585], [5.698, 1.771, 17.338], [0.769, 10.526, 22.54], [6.118, 10.676, 18.494], [4.272, 9.811, 18.868], [0.769, 3.906, 21.05], [4.269, 9.158, 21.063], [3.62, 7.437, 14.263], [6.021, 5.321, 20.568], [2.389, 5.643, 18.418], [7.73, 9.355, 18.899], [6.462, 9.85, 16.663], [4.268, 3.905, 21.052], [3.03, 7.744, 10.574], [6.247, 4.212, 16.918], [6.021, 10.571, 20.578], [0.768, 5.272, 22.525], [7.766, 10.526, 22.539], [7.771, 5.273, 22.525], [2.519, 5.32, 20.569], [7.816, 4.144, 18.912], [7.713, 6.712, 18.632], [2.407, 10.648, 18.512], [7.766, 2.468, 22.581], [9.581, 1.648, 16.894], [7.766, 7.713, 22.584], [5.722, 10.599, 13.921], [6.018, 6.568, 22.155], [7.76, 8.142, 17.156], [4.266, 2.466, 22.583], [0.769, 9.16, 21.065], [0.788, 2.856, 17.272], [7.842, 2.835, 17.172], [2.519, 2.791, 20.768], [9.519, 8.045, 20.773], [7.768, 9.159, 21.064], [9.517, 10.572, 20.583], [6.089, 5.498, 18.442], [6.018, 8.045, 20.772], [2.518, 10.572, 20.581], [9.518, 6.566, 22.155], [9.517, 1.324, 22.164], [2.518, 6.568, 22.155], [9.446, 9.509, 16.881], [9.487, 5.541, 18.394], [0.768, 2.468, 22.58], [9.529, 0.294, 18.454], [6.018, 1.32, 22.162], [2.008, 9.946, 16.655], [0.656, 8.151, 16.995], [6.214, 7.06, 16.442], [7.817, 1.422, 18.652], [0.718, 4.198, 18.936], [4.204, 4.772, 15.37], [2.958, 1.779, 17.512], [9.517, 2.793, 20.769], [4.272, 10.524, 22.537], [4.304, 6.406, 18.096], [4.269, 5.272, 22.525], [2.351, 7.023, 16.724], [2.353, 4.23, 17.015], [0.757, 9.352, 18.859], [4.254, 6.656, 15.904], [9.519, 5.32, 20.568], [6.016, 2.792, 20.769], [7.767, 3.907, 21.05], [2.519, 8.046, 20.773], [4.37, 4.028, 18.886], [4.295, 3.342, 16.922], [2.518, 1.323, 22.163], [0.744, 1.422, 18.725], [0.768, 7.712, 22.584], [2.165, 8.459, 14.01], [9.537, 4.113, 16.946], [7.469, 4.406, 11.598], [1.323, 2.059, 15.365], [1.14, 6.328, 11.12], [0.573, 8.495, 14.905], [9.421, 6.975, 16.78], [7.803, 1.223, 13.43], [0.677, 6.72, 18.576], [9.3, 6.507, 11.773], [5.91, 0.875, 15.579], [9.566, 8.316, 13.062], [8.589, 10.117, 13.632], [3.821, 1.315, 12.31], [2.7, 0.89, 15.622], [10.095, 0.446, 15.047], [7.435, 1.894, 15.23], [3.284, 3.598, 13.663]]}, "run_times": ["melt and quench of 2 cells with the learned potential PET-MAD, 64 runs (162 atoms): 1,924 to 5,153 s each on 4 vCPUs (AMD EPYC, Intel Xeon).", "r²SCAN relaxation, 127 runs (162 atoms): 104 to 951 s each on 16 vCPUs (AMD EPYC, Intel Xeon).", "HSE06 single point, 4 runs (162 atoms): 453 to 1,264 s each on 16 vCPUs (AMD EPYC, Intel Xeon)."]}